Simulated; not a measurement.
{"formula": "NaAl(PO4)F", "space_group": "C2/c", "property": "electronic permittivity and Born charges", "method": {"name": "HSE06 perturbation theory, with the ions held, on the structure from r²SCAN", "program": "dft", "known_error": "In our tests of HSE06 on 19 crystals without moments, the electronic permittivity was typically 2% from the measured one, and at worst 35% too low."}, "notes": ["The indices and the reflectance, at normal incidence, hold well below the gap and above the vibrations, and the polarisability is by Clausius and Mossotti's relation. A single permittivity is a mean over directions, and the single index and the reflectance follow from the mean electronic permittivity. The principal indices are listed lowest first, and the birefringence is their spread.", "Tensors have x along a and y in the plane of a and b, and a Born tensor is that of the atom at its site's listed position, with a row for each direction of the field. An element's sites are numbered in the structure's order.", "The structure's stability wasn't tested in HSE06.", "The remaining notes are on the crystal's structure and ground state.", "The gap in r²SCAN is typically 20 to 30% too narrow, by our tests."], "values": {"electronic_permittivity": 2.44, "refractive_index": 1.56, "principal_refractive_indices": [1.545, 1.567, 1.569], "birefringence": 0.024, "reflectance_below_the_gap": 0.048, "electronic_polarisability_Å3_per_formula_unit": 6.33, "electronic_permittivity_tensor": [[2.41, 0, 0.03], [0, 2.46, 0], [0.03, 0, 2.43]], "born_charges_e": [{"site": "Na", "mean": 1.1, "tensor": [[1.14, 0, -0.04], [0, 1.11, 0], [-0.07, 0, 1.06]]}, {"site": "Al", "mean": 3.21, "tensor": [[3.15, 0.54, -0.04], [0.51, 3.31, -0.15], [0.36, -0.2, 3.18]]}, {"site": "P", "mean": 3.42, "tensor": [[3.32, 0, 0.4], [0, 3.51, 0], [0.08, 0, 3.44]]}, {"site": "O1", "mean": -1.63, "tensor": [[-1.53, 0.35, 0.24], [0.39, -1.84, -0.49], [0.26, -0.51, -1.53]]}, {"site": "O2", "mean": -1.66, "tensor": [[-1.78, -0.53, -0.58], [-0.49, -1.63, -0.38], [-0.58, -0.39, -1.58]]}, {"site": "F", "mean": -1.15, "tensor": [[-1.0, 0, 0.37], [0, -0.99, 0], [0.27, 0, -1.46]]}]}, "structure": {"cell": {"a": 6.414, "b": 8.228, "c": 6.879, "beta": 115.46}, "sites": [["Na", "4e", 0, 0.332, 0.25], ["Al", "4a", 0, 0, 0], ["P", "4e", 0, 0.6828, 0.25], ["O", "8f", 0.0947, 0.2095, 0.6217], ["O", "8f", 0.1916, 0.43, 0.9027], ["F", "4e", 0, 0.07, 0.25]], "relaxed_in": "r²SCAN", "starting_structure": "a measured one from the Crystallography Open Database"}, "ground_state": {"method": "r²SCAN", "program": "dft", "energy_above_hull_meV_per_atom": 0, "magnetic_order": "none"}, "run_times": {"this_property": ["HSE06 single point (16 atoms, 18 k-points): 9 s on 16 vCPUs (AMD EPYC).", "HSE06 DFPT permittivity and Born charges with their ground state (16 atoms, 18 k-points, further k-points of its own for the field's response): 34 s on 16 vCPUs (AMD EPYC).", "Together these used 11 vCPU-minutes."]}}